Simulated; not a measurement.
{"step": "RuCl2(CO)3* + O* → RuCl2(CO)2* + CO2*", "face": "Ru(0001)", "about": "Part of a network of reactions for the thermal atomic layer deposition of Ru on itself. The slab was cut from the crystal at rev-vdW-DF2's lattice (a = 2.711, c = 4.276 Å), and is 6.4 Å thick, with its lowest 50% of atoms held. In rev-vdW-DF2's tests of this slab with Cl, CO and an adatom, a finer k-mesh than the energies' moved an energy of adsorption by up to 0.01 eV (0.5%), a wider cell (where the site was the same) by 0.01 eV (0.6%), and more held layers by 0.07 eV (3.3%), where the percentages are of those energies' mean size.", "method": "Plane-wave PAW DFT in our DFT code. rev-vdW-DF2 made the structures and vibrations, from starts that learned potentials proposed, and r²SCAN+rVV10, optB88-vdW and RPBE are single points on those structures. optB88-vdW is close kin to rev-vdW-DF2, so their agreement shows little, and RPBE has no dispersion, so it binds large fragments too weakly. A star marks what is adsorbed. Each fragment is alone in its cell on a clean face, where a film that grows is crowded and rough. Energies are electronic, with no zero-point energy unless they say so. The slab is Ru100, with its lowest 50 atoms held, in a cell of 1.59 nm² by 25 Å, with a dipole correction. Its k-mesh is 2×2 shifted for structures and 3×3 shifted for energies, which are extrapolated from a Gaussian smearing of 0.2 eV. Each energy had a search for lower electronic states. rev-vdW-DF2's also tested for a magnet, and the other methods have spin only where it found one. Wavenumbers are with the slab held still, so by the reduced mass the stretch of a bond to one of its atoms is too low, by up to about half where that atom is much the lighter. Reactants and products are each at their lowest found, and apart, from runs that aren't among those timed here. For a metal complex that any cycle doses, a whole silane, H2, O2, O3 and N2O, that is only among the forms in which it lands from the gas. Atoms count as bonded within 1.22 times the sum of their covalent radii plus 0.1 Å, and hollows of different stacking aren't told apart.", "search": "The learned potential PET-MAD began 18 scans and 40 guesses with the bonds half made, and refined the lowest. Another learned potential climbed from 32 copies of the lowest tops. DFT tried 1 of the lowest paths, and a lower one may exist. Moves between sites and conformers are taken to be faster than the step. One calculator jumped between all these structures, which is the likely cause of any warning on its trajectory's energy.", "known_errors": ["Against 15 barriers of small molecules on Ru, Rh, Ir and NiAl, derived from measurements (three are those of functionals that match molecular beams, one of them RPBE), the mean absolute error was 0.41 eV (46% of the mean size) in rev-vdW-DF2, 0.50 (55%) in r²SCAN+rVV10, 0.35 (39%) in optB88-vdW and 0.16 (18%) in RPBE. On average rev-vdW-DF2 put the 7 from the gas 0.56 eV (77%) too low, the 5 splittings on the surface 0.29 eV (31%) too low and the 3 recombinations 0.28 eV (22%) too high. In rev-vdW-DF2, 29 differences between them of over 0.2 eV (0.87 on average) were 58% off, and 86% had the right sign. So rev-vdW-DF2 missed our pass mark (0.2 eV and 25%, with differences under 50% off and 85% right in sign). RPBE met it. Trends between faces are barely tested. No measured case had a halogen, a precursor or a large ligand, or was on Mo or a silicide.", "In all 26 whole reactions that were checked against tabulated enthalpies (of metal halides, carbonyls and RuO₄), all four methods put the way from the gaseous precursor to the film too far uphill, by a mean 1.6 to 1.9 eV a molecule (47% to 57% of the mean size). Their spread doesn't show this error, and how it's shared among the steps is unknown.", "A random 162 steps were searched again on PET-MAD alone, about three times as hard and from another seed. In rev-vdW-DF2 its top was over 0.1 eV lower (about 14% of a typical barrier) in 24, and that much higher in 11. Only 10 of the lower ones were converged saddles that lead to the products, and those were at most 0.5 eV lower.", "As a test of the program alone, VASP made r²SCAN+rVV10 single points on the same structures for 1099 steps of smaller fragments without spin. Its barriers differed from our DFT code's by a mean 0.004 eV (0.6% of their mean size), and by at most 0.03."], "outcome": "The top is a saddle that was converged on DFT's forces, with a negative curvature along its mode. DFT relaxations from its two sides gave the structures before and after it. Those could stop at 0.05 eV/Å, so either may be a shelf and no true minimum. It's the highest point of a path of several stages, not all of which DFT followed.", "top_above_the_reactants_eV": {"rev-vdW-DF2": 1.67, "r²SCAN+rVV10": 1.7, "optB88-vdW": 1.72, "RPBE": 1.81, "range": "0.14 eV, 8% of their mean size (0.05 eV without RPBE)"}, "reaction_energy_eV": {"rev-vdW-DF2": 0.75, "r²SCAN+rVV10": 0.71, "optB88-vdW": 0.82, "RPBE": 0.84, "range": "0.13 eV, 17% of their mean size (0.11 eV without RPBE)", "signs": "agree"}, "rates": {"about": "By transition-state theory, at kT/h over the highest in free energy of the top and the two sides, with no tunnelling, diffusion or count of equivalent paths. Where two fragments meet, a constant is per site, and is to be multiplied by both coverages. The adsorbate's atoms vibrate harmonically on a rigid slab, with imaginary modes and those under 50 cm⁻¹ raised to that, which understates the entropy of what is loosely bound.", "°C": [200, 300, 400], "forward": {"rev-vdW-DF2_zero_point_change_to_the_top_eV": 0.0, "rev-vdW-DF2_prefactor_over_the_top_at_300_°C_per_s": "1.4e+12", "log10_rate_constant_per_s": {"rev-vdW-DF2": [-5.6, -2.5, -0.3], "r²SCAN+rVV10": [-6.0, -2.8, -0.6], "optB88-vdW": [-6.1, -2.9, -0.7], "RPBE": [-7.1, -3.7, -1.4], "range": [1.5, 1.2, 1.1], "range_without_RPBE": [0.5, 0.4, 0.4]}}, "backward": {"rev-vdW-DF2_zero_point_change_to_the_top_eV": -0.01, "rev-vdW-DF2_prefactor_over_the_top_at_300_°C_per_s": "1.6e+13", "log10_rate_constant_per_s": {"rev-vdW-DF2": [3.5, 5.2, 6.4], "r²SCAN+rVV10": [2.6, 4.5, 5.8], "optB88-vdW": [3.7, 5.4, 6.6], "RPBE": [3.0, 4.8, 6.1], "range": [1.1, 0.9, 0.8], "range_without_RPBE": [1.1, 0.9, 0.8]}}}, "in_rev-vdW-DF2": {"apart": {"RuCl2(CO)3*": "Ru to 3 Ru; C to 1 Ru (×2); Cl to 2 Ru (×2)", "O*": "O to 3 Ru", "RuCl2(CO)2*": "Ru to 3 Ru; C to 1 Ru (×2); Cl to 2 Ru (×2)", "CO2*": "O to 1 Ru (×2); C to 3 Ru"}, "along_the_path": {"before": {"eV_against_the_top_on_the_structures_mesh": -0.14, "parting_Ru1–C4_Å": 2.09, "forming_C4–O10_Å": 1.36, "bonded": "Ru to 3 Ru; C to 1 Ru (×2); O to 1 Ru; Cl to 3 Ru; Cl to 1 Ru; O to 2 Ru"}, "top": {"eV_against_the_top_on_the_structures_mesh": 0.0, "parting_Ru1–C4_Å": 2.45, "forming_C4–O10_Å": 1.33, "bonded": "Ru to 3 Ru; C to 1 Ru; C to 2 Ru; O to 1 Ru (×2); Cl to 3 Ru; Cl to 1 Ru"}, "after": {"eV_against_the_top_on_the_structures_mesh": -0.23, "parting_Ru1–C4_Å": 3.07, "forming_C4–O10_Å": 1.29, "bonded": "Ru to 3 Ru; C to 1 Ru; C to 3 Ru; O to 1 Ru (×2); Cl to 3 Ru; Cl to 1 Ru"}}, "at_the_top": {"bonds_to_the_slab_Å": {"Ru1–Ru(s)": [2.59, 2.69, 2.77], "C2–Ru(s)": [2.09], "C4–Ru(s)": [2.08, 2.48], "O5–Ru(s)": [2.16], "Cl8–Ru(s)": [2.49, 2.52, 2.56], "Cl9–Ru(s)": [2.41], "O10–Ru(s)": [2.16]}, "own_bonds_Å": {"Ru1–C2": 2.02, "C2–O3": 1.18, "Ru1–C4": 2.45, "C4–O5": 1.29, "Ru1–C6": 1.91, "C6–O7": 1.15, "Ru1–Cl9": 2.5, "C4–O10": 1.33}, "bader_charge_e": -1.66, "bader_charges_e": {"Ru1": 0.6, "C2": 0.73, "O3": -1.09, "C4": 1.14, "O5": -1.04, "C6": 0.96, "O7": -1.08, "Cl8": -0.43, "Cl9": -0.44, "O10": -1.01}, "work_function_eV": {"clean": 5.29, "with_it": 5.62}, "d_band_centre_of_the_bonded_atoms_when_clean_eV": -1.46, "largest_move_of_a_slab_atom_Å": 0.12, "wavenumbers_cm-1": "105i 36 52 62 68 75 90 98 128 155 162 186 205 212 231 283 299 323 340 372 391 430 442 468 484 654 991 1218 1768 2004", "structure_Å": "Ru1 0.00 0.00 2.17; C2 -1.77 -0.97 2.20; O3 -2.56 -1.40 2.96; C4 -0.45 2.37 1.72; O5 0.53 3.15 2.07; C6 -0.52 0.71 3.86; O7 -0.88 1.15 4.86; Cl8 1.09 -2.62 1.98; Cl9 2.40 0.68 2.36; O10 -1.71 2.72 1.92; Ru(s) 1.17 -1.07 -0.01; Ru(s) -0.20 1.32 -0.05; Ru(s) -1.57 -1.00 0.12; Ru(s) -1.63 3.66 -0.03; Ru(s) 1.14 3.65 0.07; Ru(s) 2.52 -3.40 0.01; Ru(s) -0.22 -3.41 0.02; Ru(s) 2.53 1.28 0.03"}}, "notes": ["Whatever has over nine atoms other than H is in a wider cell than the rest. Each energy is taken against its own cell's clean slab.", "Past the top further bonds part, to give RuCl(CO)2* + CO2* + Cl*, so the path doesn't end at the equation's products, and any backward rate follows only from detailed balance."], "run_times": ["a search for a fragment's poses with the learned potential PET-MAD (109 atoms): 1,861 s on 16 vCPUs (AMD EPYC).", "a search for a step's saddles with the learned potential PET-MAD (110 atoms): 2,062 s on 16 vCPUs (AMD EPYC).", "rev-vdW-DF2 search for a saddle and its ends in our DFT code, with the learned potential PET-MAD choosing the steps (110 atoms): 2,035 s on 16 vCPUs (AMD EPYC).", "rev-vdW-DF2 relaxation of a slab in our DFT code (100 atoms): 82 s on 16 vCPUs (AMD EPYC).", "rev-vdW-DF2 single point on a slab in our DFT code, with a search for lower electronic states, 3 runs (100 to 110 atoms): 47 to 1,096 s each on 16 vCPUs (AMD EPYC).", "r²SCAN+rVV10 single point on a slab in our DFT code, with a search for lower electronic states, 2 runs (100 to 110 atoms): 266 to 525 s each on 16 vCPUs (AMD EPYC).", "optB88-vdW single point on a slab in our DFT code, with a search for lower electronic states, 2 runs (100 to 110 atoms): 78 to 201 s each on 16 vCPUs (AMD EPYC).", "RPBE single point on a slab in our DFT code, with a search for lower electronic states, 2 runs (100 to 110 atoms): 54 to 126 s each on 16 vCPUs (AMD EPYC).", "searches for saddles and their ends with a learned potential, and not DFT (110 atoms): 26 s on one shared H100.", "rev-vdW-DF2 force constants of an adsorbate by finite differences in our DFT code, 2 runs (110 atoms): 1,219 to 1,738 s each on 16 vCPUs (AMD EPYC)."]}